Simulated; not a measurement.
{"step": "CCHCHCCHC* → CCHCHC* + CHC*", "face": "Co(0001)", "about": "Part of a network of reactions for the thermal atomic layer deposition of Co on itself. The slab was cut from the crystal at rev-vdW-DF2's lattice (a = 2.478, c = 4.003 Å), and is 6.0 Å thick, with its lowest 50% of atoms held. It's a magnet in rev-vdW-DF2, with up to 1.7 μB on an atom, and the learned potentials that proposed its structures take no spin. In rev-vdW-DF2's tests of this slab with Cl, CO and an adatom, a finer k-mesh than the energies' moved an energy of adsorption by up to 0.02 eV (1.2%), a wider cell (where the site was the same) by 0.01 eV (0.7%), and more held layers by 0.02 eV (0.9%), where the percentages are of those energies' mean size. r²SCAN+rVV10 makes the clean slab a stronger magnet than rev-vdW-DF2 does (1.80 μB an atom against 1.67), and can stand apart on it: counted from CH₄ and H₂, it puts a C atom 0.67 eV higher, against at most 0.13 on the pure metals without spin.", "method": "Plane-wave PAW DFT in our DFT code. rev-vdW-DF2 made the structures and vibrations, from starts that learned potentials proposed, and r²SCAN+rVV10, optB88-vdW and RPBE are single points on those structures. optB88-vdW is close kin to rev-vdW-DF2, so their agreement shows little, and RPBE has no dispersion, so it binds large fragments too weakly. A star marks what is adsorbed. Each fragment is alone in its cell on a clean face, where a film that grows is crowded and rough. Energies are electronic, with no zero-point energy unless they say so. The slab is Co64, with its lowest 32 atoms held, in a cell of 0.85 nm² by 22.5 Å, with a dipole correction. Its k-mesh is 2×2 shifted for structures and 3×3 shifted for energies, which are extrapolated from a Gaussian smearing of 0.2 eV. Each energy had a search for lower electronic states. rev-vdW-DF2's also tested for a magnet, and the other methods have spin only where it found one. Wavenumbers are with the slab held still, so by the reduced mass the stretch of a bond to one of its atoms is too low, by up to about half where that atom is much the lighter. Reactants and products are each at their lowest found, and apart, from runs that aren't among those timed here. Atoms count as bonded within 1.22 times the sum of their covalent radii plus 0.1 Å, and hollows of different stacking aren't told apart.", "search": "The learned potential PET-MAD began 18 scans and 40 guesses with the bonds half made, and refined the lowest, which it also tried at 24 other places. Another learned potential climbed from 32 copies of the lowest tops. DFT tried 3 of the lowest paths, and a lower one may exist. Moves between sites and conformers are taken to be faster than the step. One calculator jumped between all these structures, which is the likely cause of any warning on its trajectory's energy.", "known_errors": ["Against 15 barriers of small molecules on Ru, Rh, Ir and NiAl, derived from measurements (three are those of functionals that match molecular beams, one of them RPBE), the mean absolute error was 0.41 eV (46% of the mean size) in rev-vdW-DF2, 0.50 (55%) in r²SCAN+rVV10, 0.35 (39%) in optB88-vdW and 0.16 (18%) in RPBE. On average rev-vdW-DF2 put the 7 from the gas 0.56 eV (77%) too low, the 5 splittings on the surface 0.29 eV (31%) too low and the 3 recombinations 0.28 eV (22%) too high. In rev-vdW-DF2, 29 differences between them of over 0.2 eV (0.87 on average) were 58% off, and 86% had the right sign. So rev-vdW-DF2 missed our pass mark (0.2 eV and 25%, with differences under 50% off and 85% right in sign). RPBE met it. Trends between faces are barely tested. No measured case had a halogen, a precursor or a large ligand, or was on Mo or a silicide.", "A random 162 steps were searched again on PET-MAD alone, about three times as hard and from another seed. In rev-vdW-DF2 its top was over 0.1 eV lower (about 14% of a typical barrier) in 24, and that much higher in 11. Only 10 of the lower ones were converged saddles that lead to the products, and those were at most 0.5 eV lower.", "As a test of the program alone, VASP made r²SCAN+rVV10 single points on the same structures for 1099 steps of smaller fragments without spin. Its barriers differed from our DFT code's by a mean 0.004 eV (0.6% of their mean size), and by at most 0.03."], "outcome": "The top is a saddle that was converged on DFT's forces, with a negative curvature along its mode. DFT relaxations from its two sides gave the structures before and after it. Those could stop at 0.05 eV/Å, so either may be a shelf and no true minimum.", "top_above_the_reactants_eV": {"rev-vdW-DF2": 0.97, "r²SCAN+rVV10": 0.97, "optB88-vdW": 1.01, "RPBE": 1.02, "range": "0.05 eV, 5% of their mean size (0.04 eV without RPBE)"}, "reaction_energy_eV": {"rev-vdW-DF2": 0.03, "r²SCAN+rVV10": -0.04, "optB88-vdW": 0.05, "RPBE": 0.03, "range": "0.09 eV, of values near zero (0.09 eV without RPBE)", "signs": "differ"}, "rates": {"about": "By transition-state theory, at kT/h over the highest in free energy of the top and the two sides, with no tunnelling, diffusion or count of equivalent paths. Where two fragments meet, a constant is per site, and is to be multiplied by both coverages. The adsorbate's atoms vibrate harmonically on a rigid slab, with imaginary modes and those under 50 cm⁻¹ raised to that, which understates the entropy of what is loosely bound.", "°C": [200, 300, 400], "forward": {"rev-vdW-DF2_zero_point_change_to_the_top_eV": -0.08, "rev-vdW-DF2_prefactor_over_the_top_at_300_°C_per_s": "1.5e+13", "log10_rate_constant_per_s": {"rev-vdW-DF2": [3.6, 5.3, 6.6], "r²SCAN+rVV10": [3.6, 5.4, 6.6], "optB88-vdW": [3.2, 5.0, 6.3], "RPBE": [3.0, 4.9, 6.2], "range": [0.6, 0.5, 0.4], "range_without_RPBE": [0.4, 0.4, 0.3]}}, "backward": {"rev-vdW-DF2_zero_point_change_to_the_top_eV": 0.0, "rev-vdW-DF2_prefactor_over_the_top_at_300_°C_per_s": "6.5e+12", "log10_rate_constant_per_s": {"rev-vdW-DF2": [2.9, 4.6, 5.8], "r²SCAN+rVV10": [2.1, 4.0, 5.3], "optB88-vdW": [2.6, 4.4, 5.7], "RPBE": [2.2, 4.1, 5.4], "range": [0.8, 0.6, 0.5], "range_without_RPBE": [0.8, 0.6, 0.5]}}}, "in_rev-vdW-DF2": {"apart": {"CCHCHCCHC*": "C to 3 Co (×3); C to 1 Co (×3)", "CHC*": "C to 3 Co (×2)", "CCHCHC*": "C to 3 Co (×2); C to 1 Co (×2)"}, "along_the_path": {"before": {"eV_against_the_top_on_the_structures_mesh": -0.98, "parting_C2–C4_Å": 1.44, "bonded": "C to 3 Co (×3); C to 1 Co (×3)"}, "top": {"eV_against_the_top_on_the_structures_mesh": 0.0, "parting_C2–C4_Å": 2.04, "bonded": "C to 3 Co (×4); C to 1 Co (×2)"}, "after": {"eV_against_the_top_on_the_structures_mesh": -0.06, "parting_C2–C4_Å": 2.4, "bonded": "C to 3 Co (×3); C to 2 Co; C to 1 Co (×2)"}}, "at_the_top": {"bonds_to_the_slab_Å": {"C1–Co(s)": [1.79, 1.94, 1.99], "C2–Co(s)": [2.02, 2.14, 2.29], "C4–Co(s)": [1.84, 1.86, 1.93], "C5–Co(s)": [2.28], "C7–Co(s)": [2.19], "C9–Co(s)": [1.83, 1.91, 1.91]}, "own_bonds_Å": {"C1–C2": 1.37, "C2–H3": 1.09, "C4–C5": 1.42, "C5–H6": 1.09, "C5–C7": 1.45, "C7–H8": 1.09, "C7–C9": 1.42}, "bader_charge_e": -1.66, "bader_charges_e": {"C1": -0.51, "C2": -0.27, "H3": 0.11, "C4": -0.47, "C5": -0.06, "H6": 0.07, "C7": -0.08, "H8": 0.06, "C9": -0.51}, "work_function_eV": {"clean": 5.21, "with_it": 4.47}, "d_band_centre_of_the_bonded_atoms_when_clean_eV": -1.39, "moment_of_the_cell_μB": {"clean": 106.89, "with_it": 101.35}, "largest_move_of_a_slab_atom_Å": 0.24, "wavenumbers_cm-1": "63 165 242 254 302 344 356 400 424 482 487 505 524 729 744 778 811 961 996 1124 1171 1257 1316 1354 3052 3067 3086", "structure_Å": "C1 0.00 0.00 1.23; C2 -1.16 0.58 1.65; H3 -1.59 0.67 2.65; C4 -1.33 2.58 1.26; C5 -1.95 3.49 2.15; H6 -1.41 4.09 2.88; C7 -3.39 3.39 2.13; H8 -4.01 3.93 2.86; C9 -3.87 2.40 1.24; Co(s) -1.39 -0.56 0.00; Co(s) 1.23 -0.50 0.03; Co(s) -0.04 1.72 0.22; Co(s) -2.55 1.60 0.13; Co(s) -1.31 3.92 0.00; Co(s) -3.78 3.88 0.03; Co(s) -5.06 1.64 0.08"}}, "doubts": ["Some of these results are doubtful; see the notes after them."], "notes_on_the_results": {"doubts": ["CCHCHCCHC* changes the cell's moment by -5.5 μB in rev-vdW-DF2, but by -2.5 in r²SCAN+rVV10, so their magnetic states may differ.", "CCHCHC* changes the cell's moment by -4.0 μB in rev-vdW-DF2, but by -1.8 in r²SCAN+rVV10, so their magnetic states may differ.", "On a rigid slab the saddle has no imaginary mode, so its lowest one is left out of the rates.", "The top changes the cell's moment by -5.5 μB in rev-vdW-DF2, but by -2.6 in r²SCAN+rVV10, so their magnetic states may differ."]}, "run_times": ["a search for a fragment's poses with the learned potential PET-MAD (73 atoms): 478 s on 16 vCPUs (AMD EPYC).", "a search for a step's saddles with the learned potential PET-MAD (73 atoms): 660 s on 16 vCPUs (Intel Xeon).", "rev-vdW-DF2 search for a saddle and its ends in our DFT code, with the learned potential PET-MAD choosing the steps (73 atoms): 842 s on 16 vCPUs (AMD EPYC).", "rev-vdW-DF2 relaxation of a slab in our DFT code (64 atoms): 82 s on 16 vCPUs (Intel Xeon).", "rev-vdW-DF2 single point on a slab in our DFT code, with a search for lower electronic states, 3 runs (64 to 73 atoms): 138 to 294 s each on 16 vCPUs (Intel Xeon).", "r²SCAN+rVV10 single point on a slab in our DFT code, with a search for lower electronic states, 2 runs (64 to 73 atoms): 241 to 574 s each on 16 vCPUs (AMD EPYC, Intel Xeon).", "optB88-vdW single point on a slab in our DFT code, with a search for lower electronic states, 2 runs (64 to 73 atoms): 181 to 277 s each on 16 vCPUs (AMD EPYC, Intel Xeon).", "RPBE single point on a slab in our DFT code, with a search for lower electronic states, 2 runs (64 to 73 atoms): 124 to 464 s each on 16 vCPUs (AMD EPYC, Intel Xeon).", "searches for saddles and their ends with a learned potential, and not DFT (73 atoms): 18 s on one shared H100.", "rev-vdW-DF2 force constants of an adsorbate by finite differences in our DFT code, 2 runs (73 atoms): 479 to 551 s each on 16 vCPUs (AMD EPYC)."]}